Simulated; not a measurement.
{"formula": "Sc6MgCu5", "space_group": "Cmmm", "property": "orbital make-up of the electronic states", "method": {"name": "r²SCAN, with Löwdin's projections of the states", "program": "our DFT code", "known_error": "In our tests on 61 crystals, our DFT code and VASP agreed within 0.05 eV on a centre and 1 point on a share nine times in ten, but another choice of orbitals often changes a share by 10 to 60% of itself, and typically moves a centre by 0.1 eV, or by 0.3 for an early metal's d and 0.7 for a metal's p."}, "notes": ["Our DFT code projects the states on free atoms' orbitals, made orthogonal by Löwdin's method, and our own script averages over energy, so counts and shares are approximate.", "A shell's centre is the mean energy of the middle 80% of its filled states, over all its element's atoms, and its marks are the means around their 10% and 90% points. Its count includes its share of the bonds, so a formally empty shell has one too.", "Energies are from the Fermi level, and states are counted down to −12 eV, or −17 for Sc 3d. A shell may have gaps between its marks, so its centre is a mean and needn't be a level. Weight in a distant band can pull a mark far out, and the centre too.", "Densities of states are of both spins, and are converged to about 5%, except beside narrow peaks and in dips. Those at the Fermi level are averaged over about 0.1 eV, so beside a steep edge they take in its tail.", "The rest of the states lies in shells that aren't named, such as most elements' outer s, or in no orbital, as between the atoms. Most metals' empty p shells aren't projected on, so their neighbours' counts and shares take in part of that weight.", "The d shell of Sc is wide enough to take in part of the neighbours' states, so its weight in the filled states and at the Fermi level can be too high."], "structure": {"cell": {"a": 4.636, "b": 13.983, "c": 6.598}, "sites": [["Sc", "4k", 0, 0, 0.2668], ["Sc", "8n", 0, 0.3271, 0.2547], ["Mg", "2b", 0.5, 0, 0], ["Cu", "2c", 0.5, 0, 0.5], ["Cu", "4i", 0, 0.1528, 0], ["Cu", "4j", 0, 0.1666, 0.5]], "relaxed_in": "r²SCAN", "starting_structure": "a calculated one from the Alexandria database"}, "values": {"filled_shells": {"Sc 3d": {"electrons_per_atom": 2.0, "centre_eV": -1.73, "lower_mark_eV": -3.9, "upper_mark_eV": -0.2}, "Cu 3d": {"electrons_per_atom": 9.7, "centre_eV": -3.3, "lower_mark_eV": -3.8, "upper_mark_eV": -2.8}}, "states_at_the_fermi_level_per_eV_per_atom": 0.67, "mean_states_per_eV_per_atom_in_ranges_from_the_fermi_level": {"−1.5 to 0 eV": 0.63, "−0.3 to 0 eV": 0.67, "0 to 0.3 eV": 0.74, "0 to 1.5 eV": 0.92}, "shares_at_the_fermi_level_percent": {"Sc 3d": 62, "Cu 3d": 6, "the rest": 32}, "states_at_the_fermi_level_per_eV_per_atom_of_its_element": {"Sc 3d": 0.84, "Cu 3d": 0.096}}, "ground_state": {"method": "r²SCAN", "program": "our DFT code", "energy_above_hull_meV_per_atom": 37, "magnetic_order": "none"}, "notes_on_the_results": {"notes": ["Within 1.5 eV of the Fermi level the density of states, per eV and atom and averaged over about 0.1 eV, is highest (1.68) at +0.60 eV. It stays above half of that from +0.33 to +0.78 eV. Within 1.5 eV of the Fermi level it is lowest (0.25) at +0.95 eV."]}, "run_times": {"this_property": ["Our DFT code, r²SCAN single point with density of states (12 atoms, 384 k-points, 2,250-point k-mesh for the density of states): 50 s on 16 vCPUs (AMD EPYC)."]}}